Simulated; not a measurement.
{"formula": "Cu2MgSnTe4", "space_group": "I-4", "property": "surface energy and band edges", "of": {"face": "(1 0 1)", "terminations": ["Te, with Mg at 0.87 Å beneath it as cut", "Cu, with Te at 0.68 Å, Cu at 1.38 Å, Te at 1.91 Å and Sn at 2.76 Å beneath it as cut"]}, "method": {"name": "r²SCAN+rVV10 on a slab", "program": "dft"}, "notes": ["The cut breaks 7.0 Cu–Te (2.56 to 2.58 Å) and 2.3 Mg–Te (2.77 Å) bonds per nm², for the two new faces together.", "The slab's two sides differ, so its energy and stress are their means, and any pair of numbers is in the order of the terminations.", "The slab is bare and stoichiometric. A learned potential (PET-OMat) chose its cut.", "The values leave out spin–orbit coupling.", "The remaining notes are on the crystal's structure and ground state.", "The ground state's two gaps alone don't show whether spin–orbit coupling has inverted the bands.", "r²SCAN+rVV10 puts Cu's and Ag's filled d levels too high, so such a compound's gap is typically 0.6 to 1.1 eV too narrow, and can close.", "With spin–orbit coupling a gap in r²SCAN+rVV10 is usually too narrow, unless the bands are inverted, so it needn't be nearer the real one than the gap without."], "caution": "Some of these results are doubtful; see the notes after them.", "values": {"mean_surface_energy_J_per_m2": null, "ionisation_energy_eV": null, "electron_affinity_eV": null}, "structure": {"cell": {"a": 6.178, "c": 12.358}, "sites": [["Cu", "2a", 0, 0, 0], ["Cu", "2c", 0, 0.5, 0.25], ["Mg", "2b", 0, 0, 0.5], ["Sn", "2d", 0, 0.5, 0.75], ["Te", "8g", 0.2196, 0.2509, 0.1233]], "relaxed_in": "r²SCAN+rVV10", "starting_structure": "a calculated one from the Open Quantum Materials Database", "slab": {"atoms": 32, "thickness_A": 22.1, "surface_cell": {"a": 6.18, "b": 7.57, "gamma": 114.1}}}, "ground_state": {"method": "r²SCAN+rVV10", "program": "dft", "energy_above_hull_meV_per_atom": 30, "magnetic_order": "none"}, "notes_on_the_results": {"notes": ["As cut, the slab seems to have an electric field inside, from a polar cut or from charge that passes between its sides, and it wasn't relaxed. Another termination of this face needn't have one. Such a field tilts a slab's levels, and makes its energy depend on its thickness. So its figures are unreliable, and none is given as a value."], "on_the_method": {"known_error": "None applies, since it gives no value."}}, "run_times": {"this_property": ["The learned potential PET-OMat, first guess at the structure, which DFT may not use (8 atoms): 7 s on 4 vCPUs (AMD EPYC).", "The learned potential PET-OMat, screening and relaxations of candidate slabs, 5 runs (at most 128 atoms): from 56 s (1 face) to 3.6 min (14 faces) on 16 vCPUs, summing to 9.4 min.", "r²SCAN+rVV10 single point, 44 runs: from 15 s (16 atoms, 90 k-points) to 6.3 min (80 atoms, 32 k-points, cell with vacuum) on 16 vCPUs, summing to 67 min.", "r²SCAN+rVV10 single point, 5 runs (8 atoms): from 22 s (140 k-points) to 40 s (150 k-points) on 4 vCPUs, summing to 2.5 min.", "r²SCAN+rVV10 relaxation in a fixed cell, 14 runs (cell with vacuum): from 26 s (24 atoms, 9 k-points, 5 steps) to 7.3 min (80 atoms, 15 k-points, 11 steps) on 16 vCPUs, summing to 29 min.", "r²SCAN+rVV10 single point with band energies, 2 runs (bands at 17 k-points, cell with vacuum): 2.5 min (40 atoms, 45 k-points) and 3.8 min (64 atoms, 15 k-points) on 16 vCPUs (AMD EPYC).", "r²SCAN+rVV10 single point with band energies (8 atoms, 75 k-points, bands at 1 k-point): 11 s on 4 vCPUs (AMD EPYC).", "HSE06 single point with band energies (8 atoms, 75 k-points, bands at 2 k-points): 18 s on 16 vCPUs (AMD EPYC).", "HSE06 single point (8 atoms, 75 k-points): 53 s on 16 vCPUs (AMD EPYC).", "HSE06 single point with band energies (8 atoms, 75 k-points, bands at 3 k-points): 40 s on 16 vCPUs (AMD EPYC).", "HSE06 single point, 5 runs (cell with vacuum): from 1.7 min (24 atoms, 9 k-points) to 7.9 min (48 atoms, 6 k-points) on 16 vCPUs (AMD EPYC), summing to 21 min.", "Together these used 36 vCPU-hours.", "These runs were for 9 cuts of its faces together."]}}